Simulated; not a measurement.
{"material": "amorphous Hf₇₀Nb₃₀ oxide", "nominal_atomic_percent": {"Hf": 22.22, "Nb": 9.52, "O": 68.25}, "how_its_cells_were_made": "The learned potential PET-MAD-S 1.6 cooled 6 melts of about 104 atoms (starting temperature 4000 to 4500 K) at 89 to 99 K/ps, with its pressure corrected to DFT's, to 45% of their starting temperature, and then to 300 K in a few ps. VASP, in r²SCAN+rVV10 without spin, then relaxed each glass's atoms and volume at 0 K. Springs kept the hot anions from pairing. So fast a quench leaves more disorder than a real glass has, and the composition may really crystallise or unmix.", "cell": "Number 6 of 6. One cell's values scatter about the glass's.", "atoms_in_the_cell": {"Hf": 23, "Nb": 10, "O": 71}, "structure": {"method": "A learned potential's quench, last relaxed in r²SCAN+rVV10 by our DFT code.", "cubic_cell_side_angstrom": 10.959, "positions_angstrom": {"Hf": [[9.38, 0.55, 5.17], [5.07, 4.01, 5.46], [5.58, 9.85, 8.65], [6.26, 2.85, 0.06], [4.14, 3.41, 8.55], [9.43, 2.43, 1.16], [10.52, 3.98, 3.64], [5.33, 5.26, 2.01], [8.27, 7.84, 9.95], [10.65, 10.11, 0.81], [1.3, 2.1, 6.7], [9.93, 5.14, 6.73], [3.71, 6.49, 8.37], [4.23, 0.63, 5.56], [0.51, 7.4, 9.04], [8.61, 4.68, 9.67], [7.51, 6.13, 4.27], [6.79, 9.76, 4.07], [1.61, 1.54, 3.57], [9.65, 8.24, 5.23], [10.04, 6.73, 1.66], [6.76, 7.21, 7.07], [7.19, 2.41, 7.53]], "Nb": [[0.79, 2.35, 9.89], [2.01, 10.46, 8.76], [7.1, 2.46, 3.86], [2.34, 5.5, 3.62], [3.3, 2.1, 0.64], [7.46, 10.4, 0.7], [8.76, 10.49, 8.2], [1.9, 9.35, 3.31], [1.85, 7.52, 5.99], [2.24, 7.49, 0.79]], "O": [[9.02, 2.37, 4.19], [9.21, 8.61, 0.79], [8.88, 1.21, 7.09], [2.62, 0.45, 7.21], [2.53, 7.54, 3.97], [10.83, 1.19, 0.16], [6.33, 6.75, 2.76], [7.02, 0.49, 8.53], [10.91, 2.24, 2.59], [10.21, 5.76, 8.7], [4.04, 5.02, 9.65], [0.66, 8.82, 4.82], [2.75, 2.22, 5.32], [7.03, 3.31, 5.74], [1.94, 3.29, 0.32], [4.13, 4.84, 3.81], [6.32, 3.49, 8.99], [1.43, 8.91, 7.73], [0.57, 6.69, 0.06], [2.57, 10.7, 4.41], [0.75, 10.71, 2.54], [1.79, 6.38, 7.86], [5.16, 10.43, 6.88], [0.17, 3.67, 6.05], [3.58, 7.61, 6.5], [2.81, 7.53, 10.01], [2.98, 8.98, 1.73], [9.16, 4.92, 4.78], [5.28, 7.81, 8.37], [9.76, 8.45, 8.81], [5.05, 2.32, 6.95], [9.13, 7.22, 3.46], [8.85, 6.22, 0.07], [10.92, 6.96, 6.32], [2.25, 0.94, 10.28], [5.23, 2.15, 4.32], [3.01, 1.16, 2.18], [8.22, 2.78, 10.48], [1.97, 5.62, 5.4], [4.13, 4.83, 7.07], [6.26, 0.74, 0.4], [4.99, 10.34, 4.23], [0.5, 5.81, 2.91], [0.35, 1.07, 5.19], [7.49, 9.03, 7.94], [6.57, 4.36, 3.54], [6.11, 5.8, 5.78], [10.45, 3.62, 10.31], [7.3, 0.66, 4.79], [6.78, 9.53, 2.14], [1.68, 3.68, 3.54], [9.51, 4.4, 1.96], [9.03, 9.88, 4.08], [9.62, 9.86, 6.55], [8.66, 3.88, 7.78], [3.7, 10.0, 9.3], [0.39, 1.05, 8.4], [9.04, 10.55, 10.05], [0.6, 8.3, 1.89], [2.07, 3.05, 8.41], [6.73, 9.08, 10.4], [8.58, 6.72, 6.29], [4.66, 3.24, 1.42], [6.53, 4.8, 0.51], [7.11, 8.17, 5.2], [7.51, 6.32, 8.79], [8.97, 0.33, 1.53], [7.42, 2.42, 1.99], [3.24, 6.11, 1.68], [4.53, 2.08, 10.07], [0.89, 9.46, 10.25]]}}, "density": {"method": "The volume that VASP's r²SCAN+rVV10 gave after the learned potential's quench.", "known_error": "It was 4% from the measured density (root mean square) in 45 oxide glasses and dense films.", "g_per_cm3": 7.78}, "thermal_conductivity": {"method": "Calculated by the harmonic theory of Allen and Feldman, in r²SCAN+rVV10 without spin, by our plane-wave PAW DFT code. That relaxed the cell's atoms again at its volume, to 0.003 eV/Å, and found its force constants by perturbation theory, at 500 eV and Γ. They were interpolated to 4×4×4 wavevectors, with the long-ranged forces of the Born charges. A mode's diffusivity sums its couplings to the others by the heat flux, and we gave that sum's delta function a Gaussian's standard deviation of 1.1 meV, which is four spacings of the lower half of the modes. The modes have Bose–Einstein statistics, and the structure is frozen at every temperature. Anharmonicity, the long free paths of sound waves, any electrons' heat and a film's interfaces are left out.", "known_error": "It usually reads low, and it failed its check on films. For about 55 bulk oxide glasses at room temperature, it gave a median 0.8 of the measured value, and 0.65 to 1.1 for eight in ten. About a quarter of those were measured as diffusivities, which we multiplied by our own heat capacities. For 19 oxide and nitride films the median was 0.8 too, but that range was 0.5 to 1.6, and it predicted the changes between one laboratory's films no better than assuming none. In–Zn and In–Ga–Zn oxides read 0.45 to 0.75, and no oxide of Hf or Zr could be checked. Other temperatures are nearly unchecked, and the cold values can be much lower still, as Si₃N₄'s was at 100 K.", "at_300_k_w_per_m_k": 0.737, "along_x_y_and_z_at_300_k_w_per_m_k": [0.694, 0.755, 0.762], "by_temperature_w_per_m_k": {"100 K": 0.357, "150 K": 0.493, "200 K": 0.599, "250 K": 0.679, "300 K": 0.737, "400 K": 0.811, "500 K": 0.853, "600 K": 0.879}}, "dielectric_response": {"method": "Perturbation theory in r²SCAN+rVV10 by our DFT code, on a shifted 2×2×2 mesh, with the ions' part from the harmonic modes at Γ. One soft mode can dominate that part in a cell.", "known_error": "These weren't themselves checked against measurements. In 356 oxide cells both constants were a median 2% above those of a method in VASP, whose static constant erred by about 25% against measured oxides. That one was 1.6 to 1.8 times too high for five of nine films with much La or Zr, and only 0.4 to 0.6 of the four highest measured constants, those of Nb₂O₅, SrTa₂O₆, LaLuO₃ and a bismuth borate.", "electronic_dielectric_constant": 4.51, "static_dielectric_constant": 22.0, "mean_born_charges_e": {"Hf": 5.14, "Nb": 5.73, "O": -2.47}}, "run_times": ["r²SCAN+rVV10 relaxation, perturbation theory with a field and Allen–Feldman sums in our DFT code (104 atoms): 850 s on 16 vCPUs (AMD EPYC)."]}